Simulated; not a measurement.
{"formula": "Ta4CrMn3", "space_group": "P4/mmm", "property": "magnetic ground state among collinear orders", "method": {"name": "r²SCAN", "program": "dft", "known_error": "On metals of V to Ni other than oxides and halides in our tests, it told rightly whether a magnet has a net moment or is an antiferromagnet in 82 of 96, made strong magnets' net moments 14% too large on average, and gave moments to 13 of 22 that have no magnetic order. Its competing phases and elements may have used any of our builds. Put on one zero, their energies agreed within 0.13 meV per atom in nine of ten, but about one magnetic run in fifty ended in another state."}, "notes": ["The moments are spins alone, and a site's is that within a sphere whose radius is about 0.4 of its atom's shortest bond.", "A label such as Ta1 counts that element's sites, in the structure's order.", "The values with spin–orbit coupling rest on a further run, with no atom moved and the spins started along c. All the others leave it out.", "Moments that are too large can reverse the polarisation's sign, as they do in iron.", "r²SCAN puts the magnetic metals Cr, Fe and Co too low in energy beside many of their compounds, so one that has been made can seem unstable, most of all where that element is among its competing phases.", "In our tests r²SCAN made most magnetic metals' net moments too large, a few by over half. A weak moment can be several times too large, and even a large one may not be real."], "caution": "Some of these results are doubtful; see the notes after them.", "values": {"magnetic_order": "ferromagnetic", "kind_of_order_is_decided_in_this_method": true, "net_moment_μB_per_formula_unit": 0.79, "magnetisation_T": 0.08, "site_moments_μB": {"Ta1": -0.15, "Ta2": -0.03, "Cr": 1.0, "Mn1": 0.05, "Mn2": 0.13}, "spin_polarisation_at_fermi_level_percent": -39, "with_spin_orbit": {"sizes_of_spin_moments_μB": {"Ta": {"from": 0.03, "to": 0.15}, "Cr": 0.99}, "net_spin_moment_μB_per_formula_unit": 0.77}, "without_it_on_the_same_k_points": {"sizes_of_spin_moments_μB": {"Ta": {"from": 0.03, "to": 0.15}, "Cr": 1.01}, "net_spin_moment_μB_per_formula_unit": 0.79}, "list_of_orders": [{"order": "parallel spins", "energy_meV_per_magnetic_atom": 0}, {"order": "spins opposed in none of the Cr–Cr pairs at 3.05 Å, none at 4.32 Å and all at 12.27 Å", "energy_meV_per_magnetic_atom": 5.2}, {"order": "spins opposed in 1/4 of the Cr–Cr pairs at 3.05 Å, half at 4.32 Å and none at 12.27 Å", "energy_meV_per_magnetic_atom": 57}, {"order": "spins opposed in half of the Cr–Cr pairs at 3.05 Å, all at 4.32 Å and all at 12.27 Å (0.6 μB on Cr)", "energy_meV_per_magnetic_atom": 71}]}, "structure": {"cell": {"a": 3.054, "c": 12.26}, "sites": [["Ta", "2g", 0, 0, 0.1277], ["Ta", "2g", 0, 0, 0.376], ["Cr", "1c", 0.5, 0.5, 0], ["Mn", "1d", 0.5, 0.5, 0.5], ["Mn", "2h", 0.5, 0.5, 0.2525]], "relaxed_in": "r²SCAN", "starting_structure": "a calculated one from the Alexandria database"}, "ground_state": {"method": "r²SCAN", "program": "dft", "energy_above_hull_meV_per_atom": 20}, "notes_on_the_results": {"notes": ["By their coarse meshes of k-points, the list's energies can be several meV off.", "The polarisation is averaged over about 0.1 eV, and is negative since it favours the minority spin.", "This is the lowest state found from 20 collinear starts. The list's distances and energies, per Cr, are from rougher runs with fewer k-points, on the structure relaxed from parallel spins. With the two compared states relaxed and with the full k-points, the best other state lies 5.1 meV per Cr higher. The list leaves out further states, from +72 up."]}}